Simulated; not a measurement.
{"formula": "V5Pt", "space_group": "C2/m", "property": "orbital make-up of the electronic states", "method": {"name": "r²SCAN, with Löwdin's projections of the states", "program": "our DFT code", "known_error": "In our tests on 61 crystals, our DFT code and VASP agreed within 0.05 eV on a centre and 1 point on a share nine times in ten, but another choice of orbitals often changes a share by 10 to 60% of itself, and typically moves a centre by 0.1 eV, or by 0.3 for an early metal's d and 0.7 for a metal's p."}, "notes": ["Our DFT code projects the states on free atoms' orbitals, made orthogonal by Löwdin's method, and our own script averages over energy, so counts and shares are approximate.", "A shell's centre is the mean energy of the middle 80% of its filled states, over all its element's atoms, and its marks are the means around their 10% and 90% points. Its count includes its share of the bonds, so a formally empty shell has one too.", "Energies are from the Fermi level, and states are counted down to −12 eV, or −17 for V 3d. A shell may have gaps between its marks, so its centre is a mean and needn't be a level. Weight in a distant band can pull a mark far out, and the centre too.", "Densities of states are of both spins, and are converged to about 5%, except beside narrow peaks and in dips. Those at the Fermi level are averaged over about 0.1 eV, so beside a steep edge they take in its tail.", "The rest of the states lies in shells that aren't named, such as most elements' outer s, or in no orbital, as between the atoms. Most metals' empty p shells aren't projected on, so their neighbours' counts and shares take in part of that weight.", "These states are calculated without spin–orbit coupling, which would split Pt 5d."], "values": {"filled_shells": {"V 3d": {"electrons_per_atom": 4.0, "centre_eV": -1.67, "lower_mark_eV": -4.0, "upper_mark_eV": -0.5}, "Pt 5d": {"electrons_per_atom": 8.8, "centre_eV": -4.83, "lower_mark_eV": -5.7, "upper_mark_eV": -2.6}}, "states_at_the_fermi_level_per_eV_per_atom": 0.65, "mean_states_per_eV_per_atom_in_ranges_from_the_fermi_level": {"−1.5 to 0 eV": 1.29, "−0.3 to 0 eV": 0.65, "0 to 0.3 eV": 0.83, "0 to 1.5 eV": 1.04}, "shares_at_the_fermi_level_percent": {"V 3d": 80, "Pt 5d": 5, "the rest": 15}, "states_at_the_fermi_level_per_eV_per_atom_of_its_element": {"V 3d": 0.62, "Pt 5d": 0.21}}, "structure": {"cell": {"a": 9.394, "b": 3.056, "c": 5.924, "beta": 108.53}, "sites": [["V", "2a", 0, 0, 0], ["V", "4i", 0.3273, 0, 0.6714], ["V", "4i", 0.3321, 0, 0.1574], ["Pt", "2c", 0, 0, 0.5]], "relaxed_in": "r²SCAN", "starting_structure": "a calculated one from the Alexandria database"}, "ground_state": {"method": "r²SCAN", "program": "our DFT code", "energy_above_hull_meV_per_atom": 50, "magnetic_order": "none"}, "notes_on_the_results": {"notes": ["Within 1.5 eV of the Fermi level the density of states, per eV and atom and averaged over about 0.1 eV, is highest (1.79) at −1.15 eV. It stays above half of that from −2.53 to −0.53 eV, which reaches beyond those 1.5 eV. Within 1.5 eV of the Fermi level it is lowest (0.63) at −0.10 eV."]}, "run_times": {"this_property": ["Our DFT code, r²SCAN single point with density of states (6 atoms, 1,008 k-points, 6,348-point k-mesh for the density of states): 38 s on 16 vCPUs (AMD EPYC)."]}}